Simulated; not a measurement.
{"formula": "Ba2YCu4O8", "space_group": "Cmmm", "property": "the elastic constants, and the bulk, shear and Young's moduli", "method": {"name": "small strains, starting from the crystal as relaxed in r²SCAN+D3", "program": "our DFT code", "run_in": "r²SCAN+D3", "as_run": ["Our DFT code strained the relaxed crystal, in r²SCAN+D3."], "by_quantity": ["bulk modulus: r²SCAN+D3, Hill's mean"], "in_general": "The cell is strained slightly along each independent direction, its atoms are relaxed, and the elastic constants are read from the stresses, in the ground state's own method and magnetic order. The moduli are Hill's means for a dense polycrystal at 0 K. They say how a perfect crystal gives at first, and nothing of when it yields or breaks. Our DFT code, VASP or ABINIT gives the forces and stresses, and our own scripts fit the constants to them. Outside our DFT code they also relax the atoms, and they correct VASP's stress for its cutoff.", "caveats": ["The ground state's runs didn't search the filling of the open d or f shell, so a state of lower energy, perhaps with a gap, may have been missed."]}, "notes": ["Our DFT code strained the relaxed crystal, in r²SCAN+D3."], "caution": "Some of these results are doubtful; see the notes after them.", "values": {"bulk_modulus_in_GPa": 124, "shear_modulus_in_GPa": 52, "Young's_modulus_in_GPa": 138}, "structure": {"cell": {"a": 3.847, "b": 26.929, "c": 3.84}, "sites": [["Ba", "4i", 0, 0.1353, 0], ["Y", "2a", 0, 0, 0], ["Cu", "4j", 0, 0.2873, 0.5], ["Cu", "4j", 0, 0.4387, 0.5], ["O", "4i", 0, 0.4471, 0], ["O", "4j", 0, 0.0527, 0.5], ["O", "4j", 0, 0.2179, 0.5], ["O", "4j", 0, 0.3547, 0.5]], "relaxed_in": "r²SCAN+D3", "starting_structure": "a measured one from the Crystallography Open Database"}, "notes_on_the_results": {"notes": ["Elastic constants in GPa (atoms relaxed under strains of about 2%, x along a and y in the plane of a and b, averaged over magnetic domains): C₁₁ = 294, C₁₂ = 81.0, C₁₃ = 114, C₂₂ = 167, C₂₃ = 59.2, C₃₃ = 203, C₄₄ = 18.6, C₅₅ = 85.9, C₆₆ = 61.3.", "A polycrystal, by Hill's mean: bulk modulus 124 GPa, shear modulus 52.4 GPa, Young's modulus 138 GPa, Poisson's ratio 0.31. The crystal is so anisotropic that the mean is only a rough guide, since Reuss's and Voigt's bounds put the shear modulus between 44.3 and 60.4 GPa.", "A strain moves atoms by up to 0.10 Å, so a constant may depend on the strain's size."]}, "run_times": {"this_calculation": ["Our DFT code, r²SCAN+D3 relaxation in a fixed cell for the elastic constants, 19 runs (30 atoms, 324 k-points, spin-polarised): from 5.3 min to 19 min (both of those: 7 steps) on 16 vCPUs, summing to 3.3 h.", "Our DFT code, r²SCAN+D3 single point for the elastic constants (30 atoms, 324 k-points, spin-polarised): 2.1 min on 16 vCPUs (Intel Xeon).", "Together these used 54 vCPU-hours."]}}